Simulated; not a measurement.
{"formula": "Ta2FeB2", "space_group": "Cmmm", "property": "orbital make-up of the electronic states", "method": {"name": "r²SCAN, with Löwdin's projections of the states", "program": "our DFT code", "known_error": "In our tests on 61 crystals, our DFT code and VASP agreed within 0.05 eV on a centre and 1 point on a share nine times in ten, but another choice of orbitals often changes a share by 10 to 60% of itself, and typically moves a centre by 0.1 eV, or by 0.3 for an early metal's d and 0.7 for a metal's p."}, "notes": ["Our DFT code projects the states on free atoms' orbitals, made orthogonal by Löwdin's method, and our own script averages over energy, so counts and shares are approximate.", "A shell's centre is the mean energy of the middle 80% of its filled states, over all its element's atoms, and its marks are the means around their 10% and 90% points. Its count includes its share of the bonds, so a formally empty shell has one too.", "Energies are from the Fermi level, and states are counted down to −12 eV, or −17 for Ta 5d and B 2p. A shell may have gaps between its marks, so its centre is a mean and needn't be a level. Weight in a distant band can pull a mark far out, and the centre too.", "Densities of states are of both spins, and are converged to about 5%, except beside narrow peaks and in dips. Those at the Fermi level are averaged over about 0.1 eV, so beside a steep edge they take in its tail.", "The rest of the states lies in shells that aren't named, such as most elements' outer s, or in no orbital, as between the atoms. Most metals' empty p shells aren't projected on, so their neighbours' counts and shares take in part of that weight.", "These states are calculated without spin–orbit coupling, which would split Ta 5d.", "The remaining notes are on the crystal's structure and ground state.", "r²SCAN puts the magnetic metals Cr, Fe and Co too low in energy beside many of their compounds, so one that has been made can seem unstable, most of all where that element is among its competing phases.", "r²SCAN can give a metal moments that are too large, or that the real one lacks, and can choose the wrong order."], "caution": "The crystal's structure or ground state is in some doubt; see the notes after the results.", "structure": {"cell": {"a": 3.072, "b": 11.373, "c": 3.242}, "sites": [["Ta", "4i", 0, 0.135, 0], ["Fe", "2c", 0.5, 0, 0.5], ["B", "4j", 0, 0.2921, 0.5]], "relaxed_in": "r²SCAN", "starting_structure": "a calculated one from the Open Quantum Materials Database"}, "values": {"filled_shells": {"Ta 5d": {"electrons_per_atom": 4.0, "centre_eV": -3.21, "lower_mark_eV": -7.3, "upper_mark_eV": -0.8}, "Fe 3d": {"electrons_per_atom": 6.7, "centre_eV": -2.28, "lower_mark_eV": -4.1, "upper_mark_eV": -0.7}, "B 2p": {"electrons_per_atom": 2.6, "centre_eV": -4.87, "lower_mark_eV": -9.1, "upper_mark_eV": -1.9}}, "states_at_the_fermi_level_per_eV_per_atom": 0.2, "mean_states_per_eV_per_atom_in_ranges_from_the_fermi_level": {"−1.5 to 0 eV": 0.56, "−0.3 to 0 eV": 0.3, "0 to 0.3 eV": 0.21, "0 to 1.5 eV": 0.31}, "shares_at_the_fermi_level_percent": {"Ta 5d": 44, "Fe 3d": 42, "B 2p": 8, "the rest": 5}, "states_at_the_fermi_level_per_eV_per_atom_of_its_element": {"Ta 5d": 0.22, "Fe 3d": 0.43, "B 2p": 0.042}}, "ground_state": {"method": "r²SCAN", "program": "our DFT code", "energy_above_hull_meV_per_atom": 43, "magnetic_order": "antiferromagnetic", "kind_of_order_is_decided_in_this_method": false}, "notes_on_the_results": {"notes": ["Within 1.5 eV of the Fermi level the density of states, per eV and atom and averaged over about 0.1 eV, is highest (0.90) at −1.45 eV. Within 1.5 eV of the Fermi level it is lowest (0.18) at +0.05 eV.", "The remaining notes are on the crystal's structure and ground state.", "The crystal lies 43 meV per atom above another structure of this formula, in space group P4/mbm.", "The magnetic order is undecided, since the lowest states are too close to rank with confidence."]}, "run_times": {"this_property": ["Our DFT code, r²SCAN single point with density of states (10 atoms, 396 k-points, 2,640-point k-mesh for the density of states, spin-polarised): 51 s on 16 vCPUs (AMD EPYC)."]}}